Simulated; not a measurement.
{"subject": "4H-SiC with Ti on 6.25% of the Si sites (3.0×10²¹ cm⁻³)", "series": ["Dopants on 6.25% of the Si sites of 4H-SiC (3.0×10²¹ cm⁻³)", "Ti on Si in 4H-SiC"], "host": {"name": "4H-SiC", "space_group": "P6_3mc", "conventional_vectors_ang": {"a": [1.539, -2.665, 0.0], "b": [-3.078, 0.0, 0.0], "c": [0.0, 0.0, -10.077]}, "about": "Its lattice was relaxed beforehand in our DFT code, with r²SCAN.", "conduction_edge_at": "M", "valence_edge_at": "Γ"}, "cell": {"about": "One neutral dopant in a periodic cell with the undoped lattice, so the dopants form an ordered array, all of them substitutional, with no pairs, clusters or compensating defects. It doesn't show whether so much can be dissolved, or how much of it would be active in a real sample. In particular, one neutral dopant can't form a negative DX centre by taking another's electron.", "formula": "Si15C16Ti", "nearest_dopants_apart_ang": 6.2, "vectors_ang": [[6.156, 0.0, 0.0], [-3.078, 5.331, 0.0], [0.0, 0.0, 10.077]]}, "structure": {"method": "r²SCAN in VASP 6.6.1 (our patched build), on a k-mesh of 4×4×4, shifted off Γ, with our own optimiser. PBEsol first relaxed 12 starts with no symmetry in a cell of 72 atoms: the dopant on each of the 2 distinct sites, and on the best one or two, with its neighbours moved out or in, with a bond broken in either of two ways, and shaken. r²SCAN then relaxed the lowest few there, each with the symmetry that it nearly had, and the best once more with no symmetry and a bond stretched. The lowest, and up to three others that might be lower at this concentration, were then relaxed in this cell. A form with less symmetry is taken only if it's lower by about 0.03 eV. In r²SCAN, a dopant whose valence differs from the replaced atom's began with a moment, and unless one is given lost it, or was lower without it. A hybrid's own relaxation, which wasn't run, might trap a carrier that this leaves free.", "site": "Si 2a, beside 4 C (quasi-cubic)", "point_group": "3m", "keeps_the_site's_symmetry": true, "dopant's_move_ang": 0.02, "bonds_ang": ["C 1.978", "C 1.978", "C 1.978", "C 2.018"], "the_replaced_atom's_bonds_ang": ["C 1.883", "C 1.883", "C 1.883", "C 1.889"], "atoms_near_the_dopant_ang": ["Ti 0.000 0.000 0.000", "C 0.000 -1.869 -0.649", "C -1.618 0.934 -0.649", "C 1.618 0.934 -0.649", "C 0.000 0.000 2.018"], "other_forms": [{"energy_over_it_eV": 0.07, "site": "Si 2b, beside 4 C (hexagonal)", "point_group": "3m", "keeps_the_site's_symmetry": true, "dopant's_move_ang": 0.02, "bonds_ang": ["C 1.981", "C 1.981", "C 1.981", "C 1.996"]}], "notes": ["Another site or form lies close, and the other methods might prefer it."]}, "lattice_strain": {"method": "r²SCAN in VASP 6.6.1 (our patched build): the doped cell's stress, less the undoped cell's and corrected for the plane waves' cutoff and the forces left on its atoms, over the host's stiffness. This is the strain that would free the cell, to first order, averaged over the dopant's orientations. It includes the free carriers' own effect. The bands below are at the undoped lattice, and the gap's further change is the undoped host's under this strain, in r²SCAN.", "known_error": "Against measured lattices, for 17 dopants in Si, Ge, diamond, GaAs, GaSb and two oxides, the median error in the strain over the dopants' density was 0.25 Å³, or 9%, with every sign right, which passed our check. In those oxides, Nb's in SrTiO₃ was 1% too large, and Sn's in In₂O₃ 37% too small. It has no layered host.", "mean_linear_strain_percent": 0.557, "by_axis_percent": {"across c": 0.606, "along c": 0.461}, "linear_strain_over_the_dopants'_density_ang3": 1.84, "gap's_further_change_eV": 0.001}, "bands": {"method": "Each method is a self-consistent run in VASP 6.6.1 (our patched build) on the structure above, with a Gaussian smearing of 0.08 eV and no spin–orbit coupling. Our own script unfolds its orbitals by projecting them on the host's Bloch states. A doped cell's band edge is where most of the weight of the host's edge state has gone, so the dopant's own states may lie in the gap beyond it. Where the dopant splits degenerate states, an edge or valley is the mean of those that fold onto one k-point of the cell. Changes are from the same cell with no dopant, and an edge's own shift is against the mean potential at the cores of the host's atoms beyond the dopant's neighbours. A share on an atom is that of the weight within all the atoms' spheres. Carriers count as free where over half of their orbital (or 35%, if that gives a whole number of them) lies on the host's few states nearest the edge, or nearly all on its nearest dozen, and the edge itself holds some. Two filled orbitals that share one such state evenly count as one. The plane waves reach 430 eV, with the PAW files C_GW, Si_GW and Ti_sv. The array folds host states near the conduction edge onto each other, and the dopant's self-consistent potential mixes them. The scattering potential is the root-mean-square matrix element between those that first become nearly level, about 0.00 eV from the edge and 1.18 Å⁻¹ apart, times the cell's volume. Where a second band is nearly level at the same wavevector, the mean includes the element with it too, which may be zero by symmetry. In the Born approximation the rate of scattering between them goes as its square. It isn't a mobility, and says nothing of scattering between other states. It's left out where the dopant mixes them strongly with further levels. Levels are from the doped cell's valence edge, and their ranges are over the k-points that were run. The dopant's own are the states with over a quarter of their weight on it, within the energies that were looked at. For these levels, an edge that isn't well defined is taken as the undoped cell's, aligned by the potential at the cores, or, in a cell with no free carriers or partly filled band, as its lowest empty level, if that is higher.", "known_error": "For 11 isovalent dopants in tetrahedral hosts and In₂O₃, HSE06's change of gap, with the lattice free, always had the measured sign, and a median error of 0.02 eV, or 18% (15 to 34% in the meta-GGAs). It missed our check on the differences between one host's dopants. In our tests on F in ZnO and Al in Si, a cutoff of 620 eV with finer grids moved the meta-GGAs' change of gap, Fermi level and mass by at most 1%. For Al in 54 atoms of Si, a finer k-mesh moved HSE06's by 3%, 1% and under 1%. The array's shape matters. For 147 dopants in two shapes of cell, scaled to one concentration, r²SCAN's change of gap differed by a median of 0.012 eV (28% of it), and for one in ten by over 0.04 eV, or more than its own size.", "HSE06, a screened hybrid": {"k_mesh": "3×3×3, through Γ", "spin": "It was run without spin.", "outcome": "It gives no free carriers.", "undoped_gap_eV": 3.137, "gap_change_eV": 0.095, "conduction_edge": {"shift_eV": -0.048, "weight_kept_percent": 85, "on_the_dopant_percent": 19.0, "split_between": [{"shift_eV": -0.104, "weight_percent": 40}, {"shift_eV": -0.053, "weight_percent": 40}, {"shift_eV": 0.501, "weight_percent": 8}]}, "valence_edge": {"shift_eV": -0.143, "weight_kept_percent": 86, "on_the_dopant_percent": 1.0}, "gap_between_the_cell's_filled_and_empty_bands_at_the_k_points_run_eV": 3.176, "scattering_potential_for_electrons_eV_ang3": 20.0, "dopant's_own_levels": [{"shell": "d", "lies": "in the conduction band", "mean_eV": 4.09, "range_eV": [3.22, 5.14], "filled_percent": 0, "on_the_dopant_percent": 60}, {"shell": "d", "lies": "in the conduction band", "mean_eV": 5.61, "range_eV": [5.41, 5.94], "filled_percent": 0, "on_the_dopant_percent": 33}], "energies_looked_at_eV": [-1.1, 6.7], "notes": ["The cell's own gap is narrower than that between these edges, since other states lie between them."]}, "r²SCAN, a meta-GGA": {"k_mesh": "6×6×6, shifted off Γ", "spin": "It was run without spin.", "outcome": "It gives no free carriers.", "undoped_gap_eV": 2.605, "gap_change_eV": 0.08, "conduction_edge": {"shift_eV": -0.057, "weight_kept_percent": 77, "on_the_dopant_percent": 31.0, "split_between": [{"shift_eV": -0.141, "weight_percent": 27}, {"shift_eV": -0.085, "weight_percent": 23}, {"shift_eV": -0.041, "weight_percent": 22}, {"shift_eV": 0.267, "weight_percent": 11}]}, "valence_edge": {"shift_eV": -0.137, "weight_kept_percent": 86, "on_the_dopant_percent": 1.0}, "gap_between_the_cell's_filled_and_empty_bands_at_the_k_points_run_eV": 2.601, "dopant's_own_levels": [{"shell": "d", "lies": "in the conduction band", "mean_eV": 3.47, "range_eV": [2.62, 5.44], "filled_percent": 0, "on_the_dopant_percent": 62}], "energies_looked_at_eV": [-1.2, 6.2], "notes": ["The cell's own gap is narrower than that between these edges, since other states lie between them."]}, "TASK, a meta-GGA made for band gaps": {"k_mesh": "6×6×6, shifted off Γ", "spin": "It was run without spin.", "outcome": "It gives no free carriers.", "undoped_gap_eV": 2.955, "gap_change_eV": 0.073, "conduction_edge": {"shift_eV": -0.071, "weight_kept_percent": 77, "on_the_dopant_percent": 29.0, "split_between": [{"shift_eV": -0.134, "weight_percent": 50}, {"shift_eV": -0.052, "weight_percent": 23}, {"shift_eV": 0.256, "weight_percent": 11}]}, "valence_edge": {"shift_eV": -0.144, "weight_kept_percent": 86, "on_the_dopant_percent": 0.9}, "gap_between_the_cell's_filled_and_empty_bands_at_the_k_points_run_eV": 2.964, "dopant's_own_levels": [{"shell": "d", "lies": "in the conduction band", "mean_eV": 3.86, "range_eV": [2.99, 6.23], "filled_percent": 0, "on_the_dopant_percent": 64}], "energies_looked_at_eV": [-1.1, 6.5], "notes": ["The cell's own gap is narrower than that between these edges, since other states lie between them."]}, "LAK, a meta-GGA made for gaps and bonding": {"k_mesh": "6×6×6, shifted off Γ", "spin": "It was run without spin.", "outcome": "It gives no free carriers.", "undoped_gap_eV": 3.008, "conduction_edge": {"note": "It isn't well defined, since the dopant spreads its weight over levels that lie well apart.", "split_between": [{"shift_eV": -0.172, "weight_percent": 46}, {"shift_eV": -0.094, "weight_percent": 21}, {"shift_eV": 0.207, "weight_percent": 15}]}, "valence_edge": {"shift_eV": -0.139, "weight_kept_percent": 87, "on_the_dopant_percent": 1.0}, "gap_between_the_cell's_filled_and_empty_bands_at_the_k_points_run_eV": 2.948, "impurity_bands_in_the_gap": [{"mean_eV": 3.08, "range_eV": [2.95, 3.26], "filled_percent": 0, "on_the_dopant_percent": 78, "on_its_neighbours_percent": 3, "can_hold_electrons": 2}], "dopant's_own_levels": [{"shell": "d", "lies": "in the conduction band", "mean_eV": 3.74, "range_eV": [2.95, 5.79], "filled_percent": 0, "on_the_dopant_percent": 65}], "energies_looked_at_eV": [-1.2, 6.6]}, "agreement": "The methods agree on the number of free carriers. At the undoped lattice the gap widens in HSE06, r²SCAN and TASK."}, "run_times": ["PBEsol relaxation of a doped cell in VASP, 12 runs (72 atoms): 117 to 469 s each on 8 vCPUs (AMD EPYC, Intel Xeon).", "r²SCAN relaxation of a doped cell in VASP, 2 runs (72 atoms): 443 to 518 s each on 16 vCPUs (AMD EPYC).", "r²SCAN relaxation of a doped cell in VASP (72 atoms): 934 s on 32 vCPUs (AMD EPYC).", "r²SCAN relaxation of a doped cell in VASP, 2 runs (32 atoms): 266 to 349 s each on 8 vCPUs (AMD EPYC, Intel Xeon).", "r²SCAN stress of the doped cell in VASP (32 atoms): 708 s on 8 vCPUs (AMD EPYC).", "r²SCAN stress of the undoped cell in VASP (32 atoms): 356 s on 8 vCPUs (AMD EPYC).", "r²SCAN bands of the doped cell in VASP (32 atoms): 362 s on 16 vCPUs (AMD EPYC).", "r²SCAN bands of the undoped cell in VASP (32 atoms): 197 s on 16 vCPUs (AMD EPYC).", "TASK bands of the doped cell in VASP (32 atoms): 445 s on 16 vCPUs (AMD EPYC).", "TASK bands of the undoped cell in VASP (32 atoms): 255 s on 16 vCPUs (AMD EPYC).", "LAK bands of the doped cell in VASP (32 atoms): 232 s on 16 vCPUs (AMD EPYC).", "LAK bands of the undoped cell in VASP (32 atoms): 255 s on 16 vCPUs (AMD EPYC).", "HSE06 bands of the doped cell in VASP (32 atoms): 1,055 s on 32 vCPUs (AMD EPYC).", "HSE06 bands of the undoped cell in VASP (32 atoms): 1,070 s on 32 vCPUs (Intel Xeon)."]}